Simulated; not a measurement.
{"material": "amorphous Hf₀.₈Al₀.₂O₁.₉ on monolayer WSe₂", "family": "amorphous insulators on monolayer channels", "design": {"channel": "WSe2", "host": "Hf", "guest": "Al", "share": 0.2, "nitrogen": 0}, "what": "one periodic stack of amorphous Hf₀.₈Al₀.₂O₁.₉ and monolayer WSe₂, with two interfaces", "formula": "Al8Hf32W12H8O80Se24", "method": "A stack is periodic, with one perfect trigonal prismatic sheet of 12 formula units between the two faces of a film of the insulator. The film was melted and quenched alone by the learned potential PET-MAD, with every mass set to 25 u, and four hydrogens on each face, which extra anions balance (two H₂O in an oxide). Restraints kept it within 21 Å, the anions apart, and each hydrogen on an anion near its face. That potential, with D3's dispersion, laid the sheet on the film and set the stack's height. Then r²SCAN+rVV10 relaxed its atoms for up to about eight steps at Γ, and r²SCAN at one other k-point lined up the sheet and the film's middle by the potentials at their atoms. The insulator's edges are medians over 6 cells of the glass alone, which PET-MAD quenched and r²SCAN relaxed. They are from PBE0 with 1/ε∞ of exact exchange, in one snapshot of PET-MAD's zero-point and 300 K vibrations. The sheet is cut from the 2H crystal, as r²SCAN+rVV10 relaxes that. Its edges are the free sheet's in HSE06, each moved as spin–orbit coupling moves r²SCAN's. The code is our DFT code, but for the crystal, the spin–orbit shifts and the glass's ε∞, which are VASP's.", "check_against_measurements": {"summary": "This method failed its check, against 20 barriers for holes by photoemission on MoS₂ and WS₂ of one or more layers. A change of insulator was 1.31 eV off (root mean square), where 0.5 was allowed and predicting no change gives 1.28. The values were 1.0 eV off, and the worst, one each of TiO₂ and ZnO, 2.5 eV. Three changes of channel on silica were 0.95 eV off, against 0.57. Six conduction edges by internal photoemission were from 0.4 eV too low to 1.4 eV too high. These figures are from before hydrogen was tethered to the anions in the melt. The channel's gap, which the barrier for electrons subtracts, is unchecked, as are the density, the permittivity and the bonds.", "properties": {}}, "caveats": ["The barriers rest on the dipoles of the film's faces, which the potential and the assumed amount of hydrogen set, and the standard errors leave that out. The potential feels no long-range field, and nothing keeps a film unpolarised. So a stack's barriers are for the film's middle, between faces whose own can differ by 2 eV. An insulator that is grown on a sheet may meet it quite differently, and its screening of the sheet's gap isn't included.", "A stack has a gap if r²SCAN gives it over 0.3 eV at its one k-point. The others are averaged in, and the mean is unsound if they are the majority.", "By our own rule, a cell is partly crystallised if its cations' strongest Bragg peak is over half a perfect crystal's. Glassy ones have 0.15 to 0.4 of it, and some lie between.", "The hybrid's gaps of these glasses can miss those of real films by about 2 eV either way. Silica's is 9.9 eV against a measured 8.9 (Afanas'ev and Stesmans, 2000).", "The quick quench leaves defects in some films, such as molecules of water, or silicon with under four anions."], "this_stack": {"electron_barrier_ev": 1.009, "hole_barrier_ev": 3.618, "r2scan_gap_at_one_k_point_ev": 2.275}, "mean_of_all_stacks": {"electron_barrier_ev": 1.504, "hole_barrier_ev": 3.123, "percent_with_a_gap": 100.0}, "partly_crystallised": false, "strongest_bragg_peak_of_the_cations": 0.405, "closest_pair_across_without_hydrogen": {"atoms": "Se–O", "angstrom": 2.97}, "hydrogens_on_no_anion": 0, "oxygens_with_two_or_more_hydrogens": 0, "quench_ps": 13.8, "structure_from_learned_potential": {"lattice_angstrom": [[11.424, 0.0, 0.0], [-5.712, 9.894, 0.0], [0.0, 0.0, 24.881]], "sites_fractional": [["W", 0.1763, 0.6799, 0.0677], ["Se", 0.8422, 0.3449, 0.0013], ["Se", 0.8416, 0.3467, 0.1351], ["W", 0.3423, 0.0124, 0.0684], ["Se", 0.0094, 0.68, 0.001], ["Se", 0.0077, 0.6789, 0.1338], ["W", 0.1757, 0.1788, 0.0693], ["Se", 0.8426, 0.8467, 0.0009], ["Se", 0.8414, 0.8451, 0.135], ["W", 0.342, 0.5128, 0.0683], ["Se", 0.0088, 0.179, 0.003], ["Se", 0.0074, 0.1787, 0.1351], ["W", 0.5093, 0.8461, 0.0678], ["Se", 0.175, 0.5119, 0.0013], ["Se", 0.1756, 0.5139, 0.1347], ["W", 0.509, 0.3461, 0.0685], ["Se", 0.1761, 0.0135, 0.0017], ["Se", 0.175, 0.0113, 0.1358], ["W", 0.6755, 0.6802, 0.0674], ["Se", 0.3417, 0.3451, 0.0021], ["Se", 0.3428, 0.347, 0.1355], ["W", 0.8407, 0.0113, 0.0684], ["Se", 0.508, 0.6789, 0.0008], ["Se", 0.5091, 0.6795, 0.1348], ["W", 0.675, 0.1787, 0.0684], ["Se", 0.3426, 0.8466, 0.001], ["Se", 0.343, 0.8459, 0.1345], ["W", 0.8417, 0.5124, 0.0673], ["Se", 0.5087, 0.1792, 0.0016], ["Se", 0.5087, 0.1794, 0.1353], ["W", 0.0087, 0.8467, 0.068], ["Se", 0.6747, 0.5122, 0.0008], ["Se", 0.6767, 0.5145, 0.1337], ["W", 0.0086, 0.3465, 0.0687], ["Se", 0.6758, 0.0129, 0.0012], ["Se", 0.6748, 0.0122, 0.1354], ["O", 0.9921, 0.0131, 0.437], ["O", 0.8049, 0.344, 0.6365], ["O", 0.1822, 0.6063, 0.5833], ["Hf", 0.4364, 0.0294, 0.6552], ["Hf", 0.0909, 0.1425, 0.814], ["Hf", 0.2017, 0.0658, 0.4581], ["Hf", 0.1978, 0.5578, 0.4945], ["O", 0.8309, 0.5908, 0.4431], ["O", 0.1795, 0.3673, 0.3633], ["Hf", 0.0121, 0.4638, 0.631], ["O", 0.4834, 0.7306, 0.4184], ["O", 0.5931, 0.0166, 0.4776], ["O", 0.3195, 0.1093, 0.6295], ["Hf", 0.1786, 0.6801, 0.3156], ["O", 0.9705, 0.6227, 0.642], ["Hf", 0.1477, 0.9984, 0.5829], ["O", 0.8843, 0.1852, 0.4727], ["O", 0.102, 0.3574, 0.6481], ["O", 0.0381, 0.6799, 0.3725], ["O", 0.5921, 0.2186, 0.4285], ["Al", 0.9066, 0.2103, 0.7449], ["O", 0.5287, 0.0595, 0.5816], ["Hf", 0.7191, 0.4074, 0.5688], ["Hf", 0.1645, 0.7589, 0.6799], ["O", 0.2961, 0.0632, 0.5295], ["O", 0.1205, 0.3474, 0.2434], ["O", 0.2311, 0.0671, 0.3748], ["Hf", 0.7324, 0.1524, 0.4185], ["O", 0.4796, 0.1893, 0.7144], ["O", 0.3286, 0.3578, 0.5721], ["Hf", 0.583, 0.8341, 0.4838], ["O", 0.3494, 0.6794, 0.3346], ["O", 0.2686, 0.9471, 0.7085], ["Hf", 0.1726, 0.9855, 0.302], ["O", 0.7234, 0.2588, 0.5239], ["O", 0.8676, 0.1166, 0.685], ["Hf", 0.388, 0.53, 0.3781], ["O", 0.1035, 0.114, 0.636], ["O", 0.8518, 0.8228, 0.7313], ["Hf", 0.2854, 0.1521, 0.706], ["Al", 0.9743, 0.5615, 0.4271], ["Hf", 0.1881, 0.2748, 0.2969], ["O", 0.8983, 0.1924, 0.3658], ["O", 0.8185, 0.2942, 0.7495], ["Al", 0.8947, 0.2927, 0.5273], ["Hf", 0.6725, 0.4223, 0.394], ["Hf", 0.9261, 0.9798, 0.6753], ["O", 0.67, 0.6351, 0.6485], ["O", 0.3816, 0.5767, 0.6559], ["O", 0.9286, 0.4666, 0.5538], ["O", 0.5761, 0.3869, 0.2354], ["O", 0.087, 0.4901, 0.4253], ["Al", 0.9092, 0.7004, 0.3395], ["O", 0.5925, 0.3732, 0.6305], ["Hf", 0.4303, 0.0778, 0.373], ["Hf", 0.7194, 0.7538, 0.5785], ["O", 0.0242, 0.8485, 0.5098], ["Hf", 0.478, 0.466, 0.6324], ["O", 0.8111, 0.9142, 0.5184], ["O", 0.3231, 0.4968, 0.4595], ["O", 0.7208, 0.9438, 0.4137], ["O", 0.0477, 0.0751, 0.3089], ["O", 0.7346, 0.9208, 0.3085], ["Hf", 0.8515, 0.7793, 0.4594], ["Hf", 0.5646, 0.8402, 0.3505], ["O", 0.2953, 0.1741, 0.2669], ["O", 0.5528, 0.3397, 0.5198], ["O", 0.0868, 0.0367, 0.7341], ["O", 0.085, 0.373, 0.5302], ["Hf", 0.8843, 0.0014, 0.3585], ["O", 0.6269, 0.0932, 0.6778], ["O", 0.3568, 0.0139, 0.4456], ["O", 0.9347, 0.8474, 0.6192], ["Al", 0.0208, 0.374, 0.3699], ["O", 0.5178, 0.592, 0.567], ["O", 0.3348, 0.547, 0.7796], ["Hf", 0.2362, 0.4571, 0.7154], ["Al", 0.4592, 0.3153, 0.2854], ["O", 0.7578, 0.5452, 0.3329], ["O", 0.8885, 0.1765, 0.5781], ["O", 0.3701, 0.8248, 0.6517], ["O", 0.1626, 0.8341, 0.6022], ["Al", 0.9362, 0.0698, 0.4933], ["Hf", 0.1323, 0.2691, 0.5841], ["O", 0.5276, 0.4716, 0.417], ["O", 0.5872, 0.853, 0.5706], ["O", 0.3113, 0.2561, 0.4623], ["O", 0.8853, 0.0917, 0.7977], ["O", 0.8409, 0.3808, 0.4037], ["O", 0.0856, 0.29, 0.7573], ["O", 0.2893, 0.2055, 0.7899], ["O", 0.5751, 0.0264, 0.3616], ["Hf", 0.5034, 0.1256, 0.5068], ["Hf", 0.6863, 0.3059, 0.7037], ["Hf", 0.7139, 0.0512, 0.6164], ["O", 0.6605, 0.6945, 0.4874], ["Al", 0.0065, 0.8748, 0.7687], ["Hf", 0.445, 0.4324, 0.4941], ["O", 0.1917, 0.7055, 0.2382], ["O", 0.1372, 0.2407, 0.8806], ["O", 0.0535, 0.4839, 0.3149], ["Hf", 0.0124, 0.6876, 0.5541], ["O", 0.3053, 0.9222, 0.3204], ["O", 0.0257, 0.9499, 0.8305], ["O", 0.1409, 0.5715, 0.6966], ["O", 0.3874, 0.4087, 0.3126], ["O", 0.868, 0.8076, 0.378], ["O", 0.5244, 0.2696, 0.3404], ["O", 0.0859, 0.1112, 0.5307], ["O", 0.7465, 0.8993, 0.6368], ["O", 0.3348, 0.3468, 0.6903], ["O", 0.0847, 0.6548, 0.4857], ["O", 0.7387, 0.4928, 0.7269], ["O", 0.3795, 0.7203, 0.5152], ["Hf", 0.8358, 0.6593, 0.6888], ["O", 0.0178, 0.8039, 0.288], ["O", 0.567, 0.6614, 0.3359], ["Hf", 0.3944, 0.7067, 0.598], ["O", 0.0253, 0.7486, 0.7355], ["O", 0.8042, 0.6163, 0.5566], ["H", 0.6654, 0.4464, 0.2491], ["H", 0.6296, 0.6367, 0.3211], ["H", 0.09, 0.4072, 0.2589], ["H", 0.1228, 0.7078, 0.2168], ["H", 0.8068, 0.0063, 0.8054], ["H", 0.3312, 0.5541, 0.8178], ["H", 0.368, 0.2761, 0.8072], ["H", 0.1185, 0.2327, 0.9185]]}, "structure_after_r2scan": {"lattice_angstrom": [[11.424, 0.0, 0.0], [-5.712, 9.894, 0.0], [0.0, 0.0, 24.881]], "sites_fractional": [["W", 0.1559, 0.6871, 0.0689], ["Se", 0.8221, 0.3538, 0.0019], ["Se", 0.8214, 0.3537, 0.1364], ["W", 0.3218, 0.0206, 0.0684], ["Se", 0.9889, 0.6873, 0.002], ["Se", 0.9883, 0.6869, 0.1358], ["W", 0.1553, 0.1871, 0.0696], ["Se", 0.8224, 0.8539, 0.0015], ["Se", 0.8215, 0.8534, 0.1362], ["W", 0.322, 0.5202, 0.0693], ["Se", 0.9883, 0.1869, 0.0024], ["Se", 0.9872, 0.1859, 0.1362], ["W", 0.4887, 0.854, 0.0686], ["Se", 0.1553, 0.52, 0.002], ["Se", 0.1553, 0.5199, 0.136], ["W", 0.4896, 0.3539, 0.069], ["Se", 0.1546, 0.0208, 0.0019], ["Se", 0.1555, 0.02, 0.1365], ["W", 0.6556, 0.6876, 0.0684], ["Se", 0.3224, 0.3538, 0.0025], ["Se", 0.3237, 0.354, 0.1365], ["W", 0.8214, 0.0197, 0.0689], ["Se", 0.4879, 0.6866, 0.0017], ["Se", 0.489, 0.6877, 0.136], ["W", 0.6553, 0.187, 0.0689], ["Se", 0.3217, 0.8535, 0.0014], ["Se", 0.3232, 0.8554, 0.1354], ["W", 0.8217, 0.5202, 0.0689], ["Se", 0.4891, 0.1873, 0.0016], ["Se", 0.4879, 0.1861, 0.1357], ["W", 0.9886, 0.8541, 0.069], ["Se", 0.6557, 0.5205, 0.0015], ["Se", 0.6557, 0.5221, 0.1355], ["W", 0.9884, 0.3536, 0.0692], ["Se", 0.6554, 0.0205, 0.0017], ["Se", 0.655, 0.0201, 0.136], ["O", 0.0003, 0.0038, 0.4358], ["O", 0.7997, 0.3388, 0.64], ["O", 0.1701, 0.6153, 0.5844], ["Hf", 0.4276, 0.0294, 0.6613], ["Hf", 0.0885, 0.1576, 0.8147], ["Hf", 0.2046, 0.041, 0.4577], ["Hf", 0.212, 0.5557, 0.4873], ["O", 0.8401, 0.5833, 0.4413], ["O", 0.1996, 0.3549, 0.3616], ["Hf", 0.0077, 0.4621, 0.6326], ["O", 0.4812, 0.7197, 0.4165], ["O", 0.6063, 0.0041, 0.4811], ["O", 0.3223, 0.1143, 0.6292], ["Hf", 0.1913, 0.663, 0.3152], ["O", 0.9614, 0.6196, 0.6448], ["Hf", 0.1511, 0.0009, 0.5828], ["O", 0.8853, 0.1753, 0.4778], ["O", 0.1184, 0.3745, 0.6461], ["O", 0.0444, 0.664, 0.3684], ["O", 0.6015, 0.199, 0.4325], ["Al", 0.91, 0.2366, 0.7485], ["O", 0.5124, 0.0139, 0.5873], ["Hf", 0.7131, 0.4092, 0.5692], ["Hf", 0.1508, 0.76, 0.6838], ["O", 0.3013, 0.0495, 0.5314], ["O", 0.1445, 0.3363, 0.2415], ["O", 0.2389, 0.0457, 0.3757], ["Hf", 0.7399, 0.134, 0.4182], ["O", 0.4689, 0.1968, 0.7169], ["O", 0.3302, 0.3612, 0.5701], ["Hf", 0.5796, 0.8148, 0.4822], ["O", 0.3661, 0.6636, 0.3293], ["O", 0.2541, 0.9551, 0.71], ["Hf", 0.1837, 0.9699, 0.301], ["O", 0.718, 0.2275, 0.5445], ["O", 0.8696, 0.141, 0.6888], ["Hf", 0.4055, 0.5174, 0.3778], ["O", 0.1025, 0.1172, 0.6356], ["O", 0.8399, 0.839, 0.7276], ["Hf", 0.2736, 0.1583, 0.7045], ["Al", 0.9808, 0.5488, 0.4239], ["Hf", 0.2122, 0.2646, 0.295], ["O", 0.9132, 0.1838, 0.3682], ["O", 0.8175, 0.3167, 0.7512], ["Al", 0.9017, 0.2951, 0.5286], ["Hf", 0.6824, 0.4077, 0.3948], ["Hf", 0.9113, 0.9927, 0.6709], ["O", 0.6641, 0.6505, 0.648], ["O", 0.3822, 0.5875, 0.6425], ["O", 0.9198, 0.4584, 0.554], ["O", 0.5996, 0.3623, 0.236], ["O", 0.1079, 0.49, 0.4175], ["Al", 0.9165, 0.6886, 0.3368], ["O", 0.5974, 0.3776, 0.6337], ["Hf", 0.4371, 0.0604, 0.3751], ["Hf", 0.7295, 0.7482, 0.5736], ["O", 0.0421, 0.8487, 0.5082], ["Hf", 0.4816, 0.4758, 0.6294], ["O", 0.8229, 0.9066, 0.5182], ["O", 0.34, 0.4895, 0.46], ["O", 0.7305, 0.9334, 0.4122], ["O", 0.0661, 0.0682, 0.3101], ["O", 0.746, 0.9131, 0.3069], ["Hf", 0.8605, 0.7702, 0.4569], ["Hf", 0.5742, 0.8275, 0.3479], ["O", 0.3153, 0.1603, 0.2683], ["O", 0.5561, 0.3091, 0.5184], ["O", 0.0737, 0.0533, 0.7331], ["O", 0.0951, 0.3818, 0.5256], ["Hf", 0.8965, 0.9913, 0.3564], ["O", 0.6201, 0.1092, 0.6829], ["O", 0.3645, 0.9943, 0.448], ["O", 0.921, 0.8485, 0.6214], ["Al", 0.0438, 0.362, 0.3662], ["O", 0.5706, 0.5369, 0.5574], ["O", 0.3641, 0.5774, 0.7689], ["Hf", 0.2422, 0.4695, 0.7128], ["Al", 0.4809, 0.3013, 0.2856], ["O", 0.7636, 0.5325, 0.3337], ["O", 0.9203, 0.213, 0.5857], ["O", 0.3551, 0.824, 0.6623], ["O", 0.1546, 0.8344, 0.6066], ["Al", 0.943, 0.0603, 0.4912], ["Hf", 0.1332, 0.2738, 0.5826], ["O", 0.5348, 0.4511, 0.4186], ["O", 0.5644, 0.7695, 0.5648], ["O", 0.3092, 0.2317, 0.4623], ["O", 0.8876, 0.1242, 0.803], ["O", 0.8471, 0.3698, 0.4091], ["O", 0.0913, 0.3143, 0.7576], ["O", 0.283, 0.2122, 0.7876], ["O", 0.5825, 0.0112, 0.3622], ["Hf", 0.5064, 0.1027, 0.5099], ["Hf", 0.6762, 0.3188, 0.7064], ["Hf", 0.7293, 0.1095, 0.6194], ["O", 0.6713, 0.6942, 0.48], ["Al", 0.9916, 0.8913, 0.7669], ["Hf", 0.446, 0.4064, 0.4943], ["O", 0.1932, 0.6978, 0.2391], ["O", 0.1452, 0.2512, 0.8811], ["O", 0.0655, 0.4668, 0.3113], ["Hf", 0.0269, 0.6829, 0.552], ["O", 0.3122, 0.9024, 0.3227], ["O", 0.014, 0.9639, 0.8292], ["O", 0.1345, 0.5735, 0.6983], ["O", 0.4116, 0.3989, 0.3119], ["O", 0.88, 0.7987, 0.3761], ["O", 0.5372, 0.2528, 0.343], ["O", 0.0891, 0.1107, 0.5315], ["O", 0.7497, 0.9448, 0.6233], ["O", 0.3355, 0.3567, 0.6881], ["O", 0.0847, 0.6377, 0.4825], ["O", 0.7285, 0.5079, 0.7266], ["O", 0.3709, 0.7319, 0.5129], ["Hf", 0.8308, 0.6731, 0.6875], ["O", 0.0214, 0.7971, 0.2861], ["O", 0.5904, 0.6533, 0.3426], ["Hf", 0.3851, 0.7334, 0.5975], ["O", 0.0115, 0.762, 0.7362], ["O", 0.824, 0.623, 0.5544], ["H", 0.6889, 0.4272, 0.2483], ["H", 0.6509, 0.6247, 0.3283], ["H", 0.1092, 0.394, 0.2545], ["H", 0.1156, 0.6861, 0.2192], ["H", 0.8062, 0.0477, 0.8157], ["H", 0.4064, 0.6243, 0.8013], ["H", 0.3665, 0.2721, 0.8053], ["H", 0.1604, 0.2707, 0.9186]]}, "definitions": "The barrier for holes is the channel's valence edge less the insulator's, and that for electrons is the insulator's conduction edge less the channel's. By our own rule, the glass's valence edge passes over one filled level for every 20 anions, which in oxides usually puts it 0.2 to 0.7 eV under the highest, and with nitrogen can put it further. Its conduction edge passes over up to as many empty levels that are spread over fewer than ten atoms.", "run_times": ["r²SCAN and HSE06 on the channel in our DFT code, 2 runs (3 to 12 atoms): 24 to 45 s each on 16 vCPUs (AMD EPYC, Intel Xeon).", "melt, quench and vibrations of the glass with PET-MAD, 6 runs (116 atoms): 1,861 to 2,797 s each on 4 vCPUs (AMD EPYC).", "r²SCAN relaxation of the glass in our DFT code, 6 runs (116 atoms): 190 to 754 s each on 16 vCPUs (AMD EPYC, Intel Xeon).", "levels of the glass in our DFT code, once with HSE06 and twice with dielectric-dependent PBE0, 6 runs (116 atoms): 586 to 992 s each on 16 vCPUs (AMD EPYC, Intel Xeon).", "melt and quench of the film with PET-MAD, 16 runs (128 atoms): 2,129 to 2,770 s each on 4 vCPUs (AMD EPYC).", "relaxation of the sheet on the film with PET-MAD and D3, 16 runs (164 atoms): 267 to 908 s each on 4 vCPUs (AMD EPYC, Intel Xeon).", "r²SCAN+rVV10 relaxation of the stack in our DFT code, 16 runs (164 atoms): 98 to 241 s each on 16 vCPUs (AMD EPYC, Intel Xeon)."]}